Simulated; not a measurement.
{"formula": "C8H18N2NiP2S2", "space_group": "P2_1/c", "property": "effective masses", "method": {"name": "r²SCAN+rVV10 without spin–orbit coupling or phonons, as the bare bands' conductivity masses, averaged over each edge's carriers at 300 K", "program": "The DFT code and BoltzTraP2 26.3.1", "known_error": "We have no test on crystals of molecules or on bands as narrow as its electrons', whose masses depend strongly on the functional, and whose real carriers often hop as small polarons."}, "notes": ["A carrier's mass is the harmonic mean over directions.", "The distance to the next band is the least at one k-point, among the states within 0.1 eV of the edge.", "A density-of-states mass gives the effective density of states at 300 K, and can lie under the conductivity mass where a band isn't parabolic.", "Values are capped at 50 mₑ. A heavier mass is only rough, and the interpolation's noise can make it far too light.", "The remaining notes are on the crystal's structure and ground state.", "In a crystal of molecules, the gap in r²SCAN+rVV10 was typically 35 to 45% narrower than by G₀W₀ in our tests."], "caution": "Some of these results are doubtful; see the notes after them.", "values": {"electron_mass_mₑ": 11, "electron_masses_by_direction_mₑ": {"at 2° from c": 4.8, "along b": 24, "at 2° from the normal to the bc plane": 33}, "electron_density_of_states_mass_mₑ": 7.7, "effective_density_of_conduction_states_at_300_K_per_cm3": 5.4e+20, "conduction_bottom_at": "Γ", "distance_to_the_next_conduction_band_eV": 0.0, "hole_mass_mₑ": 2.6, "hole_masses_by_direction_mₑ": {"along a": 0.88, "normal to the ab plane": "over 50", "along b": "over 50"}, "hole_density_of_states_mass_mₑ": 8.0, "effective_density_of_valence_states_at_300_K_per_cm3": 5.7e+20, "valence_top_at": "Γ", "distance_to_the_next_valence_band_eV": 0.0}, "structure": {"cell": {"a": 6.24, "b": 6.858, "c": 17.321, "beta": 111.61}, "sites": [["N", "4e", 0.2027, 0.1333, 0.968], ["H", "4e", 0.0794, 0.022, 0.5681], ["H", "4e", 0.1167, 0.5449, 0.3125], ["H", "4e", 0.1187, 0.0284, 0.675], ["H", "4e", 0.1197, 0.615, 0.7085], ["H", "4e", 0.1508, 0.5977, 0.9027], ["H", "4e", 0.16, 0.1118, 0.2621], ["H", "4e", 0.4983, 0.2538, 0.7258], ["H", "4e", 0.5089, 0.2398, 0.6241], ["H", "4e", 0.4761, 0.5286, 0.3275], ["Ni", "2a", 0, 0, 0], ["C", "4e", 0.036, 0.1007, 0.6151], ["C", "4e", 0.0688, 0.0382, 0.203], ["C", "4e", 0.3408, 0.2086, 0.9465], ["C", "4e", 0.4493, 0.1745, 0.1653], ["P", "4e", 0.1385, 0.1507, 0.1206], ["S", "4e", 0.4722, 0.6868, 0.0842]], "relaxed_in": "r²SCAN+rVV10", "starting_structure": "a measured one from the Crystallography Open Database"}, "ground_state": {"method": "r²SCAN+rVV10", "program": "dft", "energy_above_hull_meV_per_atom": 127, "magnetic_order": "none"}, "notes_on_the_results": {"notes": ["Holes, whose edge lies at Γ: 0.88 mₑ along a, 50 normal to the ab plane and 67 along b, with a harmonic mean of 2.56. Their density-of-states mass, with all bands and valleys, is 7.98 mₑ. At the edge's own wavevector, the next band lies 0.04 eV lower. Among the states within 0.1 eV of the edge, that vertical distance falls to zero.", "The gap of these bands, 2.26 eV, is well under HSE06's with spin–orbit coupling, 4.03, so their edges may be other states than the real ones, or have other shapes.", "The remaining notes are on the crystal's structure and ground state.", "Its volume ends 9% smaller than in the measured structure from which it began. The calculation leaves out thermal and zero-point expansion."]}, "run_times": {"this_property": ["r²SCAN+rVV10 single point with band energies, 7 runs (66 atoms, 18 k-points): from 11 s (bands at 1 k-point) to 2.1 min (bands at 320 k-points) on 16 vCPUs (Intel Xeon), summing to 8.6 min.", "BoltzTraP2, band interpolation and Boltzmann transport (66 atoms, 6 bands, 610 irreducible k-points): 16 s on 4 vCPUs (AMD EPYC).", "Together these used 2.3 vCPU-hours."]}}